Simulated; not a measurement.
{"formula": "C14H15ClN2O", "space_group": "P-1", "property": "relaxed structure and formation energy", "method": {"name": "r²SCAN+rVV10", "program": "dft", "known_error": "On molecular and organic crystals with hydrogen in our tests, none with a Hubbard U, it put 14 formation energies 0.1 eV per atom below their measured enthalpies, and made volumes 5% too small, on average. Its competing phases and elements may have used any of our builds. Put on one zero, their energies agreed within 0.13 meV per atom in nine of ten, but about one magnetic run in fifty ended in another state."}, "notes": ["The hull is built from a list of measured and predicted phases of these elements, in the same method. Most of those were relaxed by a learned potential and then loosely by DFT, which in a few left the potential's cell as it was.", "The formation energy leaves out zero-point energy, which matters with so much hydrogen, and in our tests those of compounds rich in N–H bonds lay 0.06 to 0.19 eV per atom below their measured enthalpies.", "The cohesive energy is relative to free atoms, and not to free molecules.", "An organic compound can lie far above the hull and still keep, since its bonds change only over high barriers.", "The groups are judged by their atoms' distances, and leave out bonds to metals.", "A label such as C1 counts that element's sites, in the structure's order.", "The formation energy is relative to graphite, H₂ molecules, O₂ molecules, N₂ molecules and Cl₂ molecules.", "Our list of phases has no other structure of this formula, so none was compared.", "In a crystal of molecules, the gap in r²SCAN+rVV10 was typically 35 to 45% narrower than by G₀W₀ in our tests."], "values": {"formation_energy_eV_per_atom": -0.182, "energy_above_hull_meV_per_atom": 148, "cohesive_energy_eV_per_atom": 4.93, "band_gap_eV": 2.26, "gap_is_direct": false, "least_direct_gap_eV": 2.29, "density_g_per_cm3": 1.46, "volume_Å3_per_atom": 9.08, "magnetic_order": "none", "covalent_groups_of_non_metals_per_formula_unit": {"C13H11N2": 1, "CH4O": 1}, "dimensions_of_bonding": 0, "is_polar": false, "nearest_neighbours_Å": {"H–O": 0.98, "H–N": 1.02, "C–H": 1.08, "C–N": 1.32, "C–C": 1.37, "H–Cl": 2.07}, "neighbours": {"C1, C2, C3, C4, C10, C11, C12 and C13": "1 H at 1.08 Å and 2 C at 1.37 to 1.41 Å (C–C–C 120 to 121°)", "C5 and C8": "3 C at 1.41 to 1.44 Å", "C6, C7 and C9": "1 N at 1.32 to 1.36 Å and 2 C at 1.41 to 1.44 Å", "C14": "3 H (1 at 1.09 and 2 at 1.10 Å) and 1 O at 1.42 Å", "H1, H2, H3, H4, H8, H9, H10, H11, H12, H13 and H14": "1 C at 1.08 to 1.10 Å", "H5": "1 N at 1.02 Å, facing 1 Cl at 2.26 Å (N–H···Cl 164°)", "H6": "1 N at 1.02 Å, facing 1 O at 1.90 Å (N–H···O 156°)", "H7": "1 N at 1.03 Å, facing 1 Cl at 2.15 Å (N–H···Cl 171°)", "H15": "1 O at 0.98 Å, facing 1 Cl at 2.07 Å (O–H···Cl 166°)", "O": "1 H at 0.98 Å and 1 C at 1.42 Å", "N1": "2 H at 1.02 Å (115° apart) and 1 C at 1.32 Å", "N2": "1 H at 1.03 Å and 2 C at 1.36 Å (C–N–C 123°)", "Cl": "1 H at 2.07 Å"}, "lowest_mixture_of_other_formulas": [{"formula": "C", "share_of_atoms": 0.379}, {"formula": "CH4", "space_group": "I-43m", "share_of_atoms": 0.227, "formation_energy_eV_per_atom": -0.258, "structure_is_from": "the Materials Project"}, {"formula": "NH3·H2O", "space_group": "Pbca", "share_of_atoms": 0.212, "formation_energy_eV_per_atom": -0.675}, {"formula": "NH4Cl", "space_group": "P-43m", "share_of_atoms": 0.182, "formation_energy_eV_per_atom": -0.706, "structure_is_from": "the Materials Project"}], "energy_above_that_mixture_meV_per_atom": 148}, "structure": {"cell": {"a": 6.884, "b": 9.639, "c": 10.243, "alpha": 97.98, "beta": 100.22, "gamma": 112.97}, "sites": [["C", "2i", 0.0434, 0.1996, 0.0772], ["C", "2i", 0.087, 0.3465, 0.0507], ["C", "2i", 0.0809, 0.1827, 0.2091], ["C", "2i", 0.157, 0.4735, 0.1559], ["C", "2i", 0.1559, 0.3112, 0.3199], ["C", "2i", 0.1858, 0.4564, 0.2911], ["C", "2i", 0.2004, 0.3002, 0.4597], ["C", "2i", 0.2568, 0.4354, 0.5646], ["C", "2i", 0.2764, 0.5754, 0.5269], ["C", "2i", 0.2956, 0.4359, 0.7046], ["C", "2i", 0.333, 0.7102, 0.6265], ["C", "2i", 0.3524, 0.5685, 0.8013], ["C", "2i", 0.3719, 0.7063, 0.7618], ["C", "2i", 0.4115, 0.1382, 0.8805], ["H", "2i", -0.0197, 0.1009, -0.0083], ["H", "2i", 0.0639, 0.357, 0.9457], ["H", "2i", 0.0509, 0.0692, 0.228], ["H", "2i", 0.1907, 0.588, 0.1386], ["H", "2i", 0.1713, 0.0774, 0.4188], ["H", "2i", 0.2309, 0.1608, 0.589], ["H", "2i", 0.2467, 0.6823, 0.3684], ["H", "2i", 0.2801, 0.3304, 0.7364], ["H", "2i", 0.3472, 0.8156, 0.5945], ["H", "2i", 0.3291, 0.2089, 0.9119], ["H", "2i", 0.3833, 0.5669, 0.9084], ["H", "2i", 0.3557, 0.0352, 0.9227], ["H", "2i", 0.4174, 0.811, 0.8382], ["H", "2i", 0.4123, 0.7962, 0.0766], ["H", "2i", 0.488, 0.0914, 0.7113], ["O", "2i", 0.3594, 0.0976, 0.7361], ["N", "2i", 0.1915, 0.1698, 0.4908], ["N", "2i", 0.2442, 0.5817, 0.3936], ["Cl", "2i", 0.1995, 0.8717, 0.3024]], "relaxed_in": "r²SCAN+rVV10", "before_relaxation": {"source": "a measured one from the Crystallography Open Database", "space_group": "P-1", "cell": {"a": 7.091, "b": 9.696, "c": 10.615, "alpha": 98.73, "beta": 101.03, "gamma": 110.13}, "sites": [["C", "2i", 0.0724, 0.2075, 0.0856], ["C", "2i", 0.0961, 0.3489, 0.0608], ["C", "2i", 0.1108, 0.1907, 0.2121], ["C", "2i", 0.1511, 0.4704, 0.1625], ["C", "2i", 0.1695, 0.3143, 0.3203], ["C", "2i", 0.1849, 0.4548, 0.2933], ["C", "2i", 0.2119, 0.3035, 0.4556], ["C", "2i", 0.2595, 0.4353, 0.5576], ["C", "2i", 0.2682, 0.5708, 0.5225], ["C", "2i", 0.2988, 0.4361, 0.6934], ["C", "2i", 0.3146, 0.7021, 0.6203], ["C", "2i", 0.3443, 0.5642, 0.7868], ["C", "2i", 0.352, 0.6971, 0.7497], ["C", "2i", 0.4137, 0.1369, 0.8643], ["H", "2i", 0.0301, 0.124, 0.0154], ["H", "2i", 0.0741, 0.36, 0.9744], ["H", "2i", 0.0979, 0.0963, 0.2272], ["H", "2i", 0.1665, 0.5644, 0.1454], ["H", "2i", 0.1798, 0.0974, 0.4229], ["H", "2i", 0.2351, 0.17, 0.5662], ["H", "2i", 0.2416, 0.6616, 0.3742], ["H", "2i", 0.2935, 0.3478, 0.7194], ["H", "2i", 0.3196, 0.7915, 0.5964], ["H", "2i", 0.3286, 0.1903, 0.8867], ["H", "2i", 0.3703, 0.5627, 0.8757], ["H", "2i", 0.3756, 0.0447, 0.8939], ["H", "2i", 0.3831, 0.7839, 0.8143], ["H", "2i", 0.4425, 0.8013, 0.0936], ["H", "2i", 0.4924, 0.105, 0.7108], ["O", "2i", 0.3838, 0.1034, 0.7278], ["N", "2i", 0.2086, 0.1754, 0.485], ["N", "2i", 0.233, 0.5769, 0.3933], ["Cl", "2i", 0.1784, 0.8614, 0.3029]]}}, "measured": ["Measured at 295 K: a = 7.091 Å, b = 9.696 Å, c = 10.615 Å, α = 98.73°, β = 101.03° and γ = 110.13° (CrystEngComm, 2013; COD 7210966). The relaxed volume is 8.3% smaller. In the measured cell, the relaxed fractional coordinates put every atom but H within 0.21 Å of its measured place, and every H within 0.38 Å. A measured place of H is often rough, above all where it was found with X-rays, which hardly see H and put it too near the atom that it is bonded to."], "notes_on_the_results": {"notes": ["DFT reaches this structure both by itself and after a learned potential has taken the relaxation's first steps. No distortion of lower symmetry was looked for, except any that an order of spins or orbitals brings, so the crystal may be unstable against one.", "Its volume ends 8% smaller than in the measured structure from which it began. The calculation leaves out thermal and zero-point expansion.", "The strongest bonds, judged by their lengths, form separate C₁₃H₁₁N₂ and CH₄O groups and single Cl atoms, and the shortest contact between those is H–O at 1.90 Å. Between atoms other than H it is O–N at 2.87 Å.", "No moments survive from a start with parallel spins.", "The band gap is indirect, from the zone-boundary point k = (0, 0.5, −0.5) to the zone-boundary point k = (0, 0.5, 0). The least direct gap lies at the zone-boundary point k = (0, 0.5, −0.5). Here k is in the reciprocal axes of the conventional cell."]}, "run_times": {"relaxation_and_ground_state": ["The learned potential PET-MAD, first guess at the structure, which DFT may not use (66 atoms): 70 s on 4 vCPUs (AMD EPYC).", "r²SCAN+rVV10 single point, 2 runs (66 atoms, 18 k-points, spin-polarised): 13 to 14 s each on 16 vCPUs (AMD EPYC).", "r²SCAN+rVV10 relaxation, 4 runs (66 atoms): from 7 s (18 k-points, 2 steps) to 36 s (18 k-points, 17 steps) on 16 vCPUs (AMD EPYC), summing to 99 s.", "r²SCAN+rVV10 single point with band energies, 2 runs (66 atoms, 18 k-points): 7 s (bands at 15 k-points) and 15 s (bands at 53 k-points) on 16 vCPUs (AMD EPYC).", "Together these used 44 vCPU-minutes."]}}